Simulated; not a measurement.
{"material": "amorphous Zn₅₆Ga₄₄ oxide", "family": "amorphous oxide semiconductors", "design": {"base": "Zn", "second": "Ga", "second_percent": 44, "third": null, "third_percent": 0, "fourth": null, "fourth_percent": 0}, "nominal_atomic_percent": {"Ga": 19.82, "O": 54.95, "Zn": 25.23}, "method": "One cell of this glass, which learned potentials quenched from the melt and DFT then relaxed. One cell's values scatter about the glass's. Springs kept the hot anions from pairing. So fast a quench leaves more disorder than a real glass has, and the composition may really crystallise or unmix. VASP then calculated the cells in r²SCAN+rVV10 at one k-point, without spin. A cell counts as relaxed if no force is over 0.15 eV/Å. A learned potential proposes how the ions follow a strain or a field, and directions in which it slides are pinned. That can leave one cell's modulus a fifth too high. The moduli are Voigt's averages, an upper bound. Neighbours are counted within 1.32 times the cation's usual distance to its three nearest anions, and their means are over the cations. The mean bond length averages each kind of bond's median. The formation energy is from the elements' crystals and molecules, whose runs had their own cutoff and k-meshes, with no correction. The electrons' responses are plain r²SCAN's. ε∞ is from our DFT code, by perturbation theory on a 3×3×3 mesh, with the cells as VASP had relaxed them. The ions' part of κ is VASP's, with Born charges from a finite field at one k-point. The spectrum is VASP's, of independent electrons on a 3×3×3 mesh, with the empty bands raised by HSE06's shift. Tauc's line is fitted where α is 30,000 to 200,000 per cm, and no gap is given where it ends well below the cells' lowest transitions. The index is at 633 nm, from our DFT code's ε∞, with that spectrum's dispersion.", "check_against_measurements": {"summary": "Against measurements on dense films and bulk glasses of oxides and oxynitrides, this method's mean error, and its root-mean-square error in a change, were: density 1% low and 5% (45 cases); Young's modulus 18% low and 21% (29 cases); index 1% high and 3% (34 cases); dielectric constant κ 3% low and 37% (76 cases); Tauc gap 13% low and 23% (31 cases, and 1 with no value). Over amorphous materials of all sorts, they were 1% high and 2% for 50 bond lengths, and 1% high and 13% for 53 coordination numbers. No formation energy or thermal conductivity was compared. Those cases had ε∞ from VASP's finite field at one k-point, so the index and κ with our DFT code's ε∞ haven't been compared with measurements.", "properties": {"density": {"bar": "met", "least_change_taken_as_resolved": "12%"}, "Young's modulus": {"bar": "missed, with an error in a change of 21% (23% among films), against a bar of 11% and 64% for predicting no change", "least_change_taken_as_resolved": "26%"}, "refractive index": {"bar": "missed, with an error in a change of 4.1% among films, against a bar of 3.5% and 19% for predicting no change", "least_change_taken_as_resolved": "7%"}, "dielectric constant κ": {"bar": "missed, with an error in a change of 37% (45% among films), against a bar of 15% and 90% for predicting no change", "least_change_taken_as_resolved": "57%"}, "mean bond length": {"bar": "missed, with an error in a change of 2.7% among films, against a bar of 2% and 22% for predicting no change", "least_change_taken_as_resolved": "4%"}, "mean coordination number": {"bar": "missed, with an error in a change of 13% (15% among films), against a bar of 10% and 69% for predicting no change", "least_change_taken_as_resolved": "17%"}}}, "atoms_in_the_cell": {"Ga": 20, "O": 55, "Zn": 25}, "density_g_per_cm3": 5.305, "youngs_modulus_gpa": 85.1, "mean_coordination": 4.356, "mean_bond_length_angstrom": 1.938, "formation_energy_ev_per_atom": -1.762, "static_dielectric_constant": 12.862, "refractive_index": 1.989, "bulk_modulus_gpa": 78.013, "shear_modulus_gpa": 32.279, "electronic_dielectric_constant": 3.798, "hse06_gap_between_levels_at_gamma_ev": 2.839, "failures": [], "structure_from_the_learned_potential": {"cubic_cell_side_angstrom": 10.763, "positions_angstrom": {"Ga": [[1.236, 0.871, 9.086], [7.654, 2.209, 3.913], [5.969, 3.883, 6.163], [10.668, 4.198, 1.339], [6.206, 7.761, 2.886], [5.084, 0.803, 5.355], [4.384, 8.158, 9.454], [3.055, 7.465, 2.826], [4.429, 6.496, 5.328], [2.0, 8.598, 7.87], [5.226, 2.735, 1.906], [10.595, 9.018, 2.378], [0.538, 1.223, 1.103], [4.154, 0.318, 8.221], [2.043, 9.058, 0.351], [2.816, 1.731, 3.257], [7.65, 10.215, 1.85], [2.883, 2.723, 10.54], [7.575, 0.853, 9.248], [7.526, 6.877, 5.46]], "O": [[6.205, 8.5, 9.121], [4.662, 3.529, 0.289], [2.339, 1.677, 1.457], [5.294, 4.96, 4.881], [7.055, 3.15, 2.334], [4.625, 7.791, 3.842], [3.286, 6.15, 1.483], [2.536, 4.218, 9.398], [3.227, 6.394, 6.795], [0.41, 5.197, 10.646], [9.631, 10.406, 5.551], [2.075, 7.866, 9.578], [2.631, 6.265, 4.176], [9.898, 2.501, 1.459], [9.04, 10.702, 8.747], [7.636, 4.116, 6.877], [7.037, 5.267, 9.899], [3.892, 0.42, 4.023], [0.567, 1.975, 7.607], [8.773, 7.575, 6.603], [3.07, 1.216, 9.399], [1.246, 10.29, 7.741], [10.032, 4.861, 7.996], [7.541, 8.193, 4.079], [0.165, 0.073, 2.564], [7.868, 0.432, 3.399], [7.558, 0.526, 0.361], [4.293, 6.348, 9.681], [0.881, 2.338, 10.264], [2.691, 9.127, 2.186], [8.251, 5.503, 4.457], [6.238, 2.262, 5.104], [6.232, 10.314, 6.042], [5.932, 7.144, 6.324], [9.259, 7.596, 9.636], [0.726, 10.458, 10.587], [0.67, 7.964, 1.114], [0.749, 7.652, 6.907], [5.098, 0.98, 1.6], [6.341, 6.256, 1.872], [9.02, 9.116, 1.342], [9.445, 5.519, 1.936], [1.186, 4.043, 2.601], [5.791, 0.561, 8.991], [3.816, 1.174, 6.65], [1.437, 1.832, 4.538], [7.69, 2.674, 9.61], [10.647, 7.999, 3.885], [9.335, 2.605, 4.555], [6.062, 9.268, 1.831], [3.87, 9.477, 10.628], [5.006, 3.722, 7.737], [3.849, 9.208, 7.857], [0.116, 5.095, 5.196], [3.966, 3.19, 3.154]], "Zn": [[10.017, 6.199, 3.733], [0.609, 3.889, 8.96], [10.056, 6.747, 0.42], [5.117, 5.677, 0.532], [5.392, 10.692, 0.056], [2.271, 5.994, 10.487], [0.397, 3.469, 4.227], [10.145, 0.368, 7.232], [8.298, 4.377, 8.693], [7.614, 5.093, 2.649], [8.13, 2.399, 0.755], [1.559, 6.164, 5.843], [9.255, 4.369, 5.985], [1.969, 1.518, 6.369], [2.939, 4.779, 2.905], [9.959, 6.808, 7.96], [9.602, 9.474, 10.194], [7.771, 9.937, 4.965], [7.347, 7.081, 9.546], [10.286, 0.865, 4.176], [10.211, 8.53, 5.675], [5.906, 3.649, 9.41], [3.786, 5.143, 8.135], [4.345, 10.121, 2.471], [5.954, 8.83, 7.21]]}}, "structure_relaxed_by_dft": {"cubic_cell_side_angstrom": 10.696, "positions_angstrom": {"Ga": [[1.222, 0.838, 8.97], [7.626, 2.217, 3.888], [5.85, 3.863, 6.135], [10.675, 4.192, 1.387], [6.138, 7.709, 2.881], [5.084, 0.775, 5.25], [4.252, 8.116, 9.43], [2.968, 7.47, 2.827], [4.317, 6.578, 5.35], [2.072, 8.477, 7.703], [5.243, 2.622, 1.811], [10.576, 8.896, 2.39], [0.543, 1.201, 1.06], [4.185, 0.392, 8.127], [1.983, 9.014, 0.342], [2.801, 1.708, 3.205], [7.644, 10.121, 1.838], [2.866, 2.708, 10.442], [7.612, 0.908, 9.117], [7.423, 6.806, 5.487]], "O": [[6.128, 8.579, 9.252], [4.621, 3.509, 0.266], [2.38, 1.593, 1.39], [5.014, 4.938, 4.933], [7.051, 3.11, 2.285], [4.558, 7.813, 3.841], [3.25, 6.134, 1.509], [2.483, 4.229, 9.341], [3.101, 6.605, 6.862], [0.352, 5.172, 10.577], [9.577, 10.354, 5.453], [2.12, 7.836, 9.482], [2.582, 6.271, 4.212], [9.893, 2.496, 1.535], [8.997, 10.607, 8.55], [7.503, 4.153, 6.881], [6.97, 5.25, 9.92], [3.965, 0.398, 3.855], [0.553, 1.99, 7.525], [8.632, 7.586, 6.614], [3.043, 1.221, 9.289], [1.346, 10.241, 7.543], [9.935, 4.847, 7.931], [7.479, 8.105, 4.078], [0.135, 0.037, 2.484], [7.819, 0.432, 3.371], [7.895, 0.39, 0.264], [4.309, 6.309, 9.623], [0.846, 2.305, 10.172], [2.573, 9.141, 2.211], [8.124, 5.423, 4.473], [6.209, 2.276, 5.074], [6.221, 10.255, 6.028], [5.841, 7.111, 6.377], [9.123, 7.59, 9.621], [0.676, 10.363, 10.456], [0.705, 7.823, 1.113], [0.642, 7.613, 6.908], [5.349, 0.892, 1.372], [6.25, 6.173, 1.914], [8.959, 8.894, 1.424], [9.409, 5.473, 1.988], [1.316, 3.978, 2.6], [5.821, 0.643, 8.901], [3.822, 1.191, 6.53], [1.428, 1.754, 4.481], [7.669, 2.699, 9.588], [10.637, 7.912, 3.923], [9.293, 2.602, 4.576], [6.061, 9.15, 1.727], [3.823, 9.437, 10.66], [4.887, 3.71, 7.714], [3.899, 9.199, 7.824], [0.089, 5.023, 5.188], [4.024, 3.109, 3.09]], "Zn": [[9.893, 6.159, 3.784], [0.567, 3.859, 8.891], [9.904, 6.718, 0.461], [5.053, 5.606, 0.554], [5.607, 10.311, 10.595], [2.204, 5.964, 10.468], [0.444, 3.435, 4.211], [10.078, 0.452, 7.087], [8.223, 4.429, 8.687], [7.575, 5.039, 2.615], [8.159, 2.342, 0.762], [1.458, 6.163, 5.83], [9.161, 4.272, 5.986], [1.94, 1.332, 6.301], [3.072, 4.762, 3.004], [9.824, 6.805, 7.967], [9.442, 9.486, 10.169], [7.728, 9.851, 4.933], [7.215, 7.084, 9.632], [10.214, 0.866, 4.071], [10.107, 8.502, 5.677], [5.851, 3.612, 9.346], [3.722, 5.183, 8.083], [4.291, 10.107, 2.199], [5.958, 8.812, 7.262]]}}, "run_times": ["r²SCAN response to a field in our DFT code, 4 runs (100 to 102 atoms): 26 to 30 s each on one H100."]}